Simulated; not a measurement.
{"formula": "TlCuThTe3", "space_group": "Cmcm", "property": "orbital make-up of the electronic states", "method": {"name": "r²SCAN+rVV10, with Löwdin's projections of the states", "program": "our DFT code", "known_error": "In our tests on 61 crystals, our DFT code and VASP agreed within 0.05 eV on a centre and 1 point on a share nine times in ten, but another choice of orbitals often changes a share by 10 to 60% of itself, and typically moves a centre by 0.1 eV, or by 0.3 for an early metal's d and 0.7 for a metal's p."}, "notes": ["Our DFT code projects the states on free atoms' orbitals, made orthogonal by Löwdin's method, and our own script averages over energy, so counts and shares are approximate.", "A shell's centre is the mean energy of the middle 80% of its filled states, over all its element's atoms, and its marks are the means around their 10% and 90% points. Its count includes its share of the bonds, so a formally empty shell has one too.", "The shares of the highest filled and the lowest empty state are means over any states that are degenerate with them. Those within 0.3 eV can differ, since a flatter band nearby can outweigh that state.", "In reality the 5f states of Th are much changed by spin–orbit coupling and by correlation, which are left out, so their figures are only a rough guide.", "The rest of the states lies in shells that aren't named, such as most elements' outer s, or in no orbital, as between the atoms. Most metals' empty p shells aren't projected on, so their neighbours' counts and shares take in part of that weight.", "The d shell of Th is wide enough to take in part of the neighbours' states, so its weight in the filled states can be too high.", "The f shell of Th is empty in the free atom, so its count is mixed in from other states, and its weight in the filled states depends much on the projection.", "r²SCAN puts the empty f levels of Th too low, so their share of the lowest empty states can be too high.", "These states are calculated without spin–orbit coupling, which would split Te 5p, Th 5f, Th 6d and Tl 6p.", "The remaining notes are on the crystal's structure and ground state.", "r²SCAN+rVV10 puts Cu's and Ag's filled d levels too high, so such a compound's gap is typically 0.6 to 1.1 eV too narrow, and can close."], "structure": {"cell": {"a": 4.366, "b": 15.174, "c": 11.509}, "sites": [["Tl", "4c", 0, 0.2483, 0.25], ["Cu", "4c", 0, 0.5316, 0.25], ["Th", "4a", 0, 0, 0], ["Te", "4c", 0, 0.927, 0.25], ["Te", "8f", 0, 0.3623, 0.5686]], "relaxed_in": "r²SCAN+rVV10", "starting_structure": "a calculated one from the Open Quantum Materials Database"}, "values": {"filled_shells": {"Tl 6s": {"electrons_per_atom": 1.9, "centre_eV": -4.78, "lower_mark_eV": -5.8, "upper_mark_eV": -1.4}, "Tl 6p": {"electrons_per_atom": 1.0, "centre_eV": null, "lower_mark_eV": null, "upper_mark_eV": -1.1}, "Cu 3d": {"electrons_per_atom": 9.8, "centre_eV": -1.97, "lower_mark_eV": -2.9, "upper_mark_eV": -0.8}, "Th 6d": {"electrons_per_atom": 2.5, "centre_eV": null, "lower_mark_eV": null, "upper_mark_eV": -0.9}, "Th 5f": {"electrons_per_atom": 0.6, "centre_eV": -1.2, "lower_mark_eV": -4.1, "upper_mark_eV": -0.3}, "Te 5s": {"electrons_per_atom": 1.7, "centre_eV": -10.62, "lower_mark_eV": -11.3, "upper_mark_eV": -8.3}, "Te 5p": {"electrons_per_atom": 4.4, "centre_eV": -2.16, "lower_mark_eV": -4.1, "upper_mark_eV": -0.6}}, "shares_within_0.3_eV_of_the_valence_band_top_percent": {"Te 5p": 56, "Cu 3d": 23, "Th 5f": 8, "Tl 6s": 6, "Th 6d": 4, "Tl 6p": 1, "the rest": 2}, "shares_within_0.3_eV_of_the_conduction_band_bottom_percent": {"Th 6d": 69, "Te 5p": 12, "Th 5f": 7, "Tl 6p": 3, "Cu 3d": 1, "Te 5s": 1, "the rest": 7}, "shares_of_the_highest_filled_state_percent": {"Te 5p": 62, "Cu 3d": 15, "Th 5f": 9, "Tl 6s": 9, "Th 6d": 2, "Te 5s": 1, "the rest": 2}, "shares_of_the_lowest_empty_state_percent": {"Th 6d": 72, "Te 5p": 13, "Te 5s": 2, "Cu 3d": 2, "Tl 6p": 1, "the rest": 11}}, "ground_state": {"method": "r²SCAN+rVV10", "program": "our DFT code", "energy_above_hull_meV_per_atom": 0, "magnetic_order": "none"}, "notes_on_the_results": {"notes": ["Part of Tl 6p lies far down, among the s bands, which pull its lower mark down to −10.8 eV, and can pull its centre too, which comes out at −4.02 eV, so neither is given as a value.", "Part of Th 6d lies far down, among the s bands, which pull its lower mark down to −9.5 eV, and can pull its centre too, which comes out at −2.98 eV, so neither is given as a value.", "Energies are from the valence-band top, and states are counted down to −12 eV, or −17 for Tl 6s, Tl 6p, Th 6d, Te 5s and Te 5p. A shell may have gaps between its marks, so its centre is a mean and needn't be a level. Weight in a distant band can pull a mark far out, and the centre too."]}, "run_times": {"this_property": ["Our DFT code, r²SCAN+rVV10 single point with density of states (12 atoms, 108 k-points, 845-point k-mesh for the density of states): 1.8 min on 16 vCPUs (Intel Xeon)."]}}